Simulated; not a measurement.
{"series": "C2H6*, on the clean faces of conductors", "what_changes": "the face", "about": "These values are gathered from the members' own records, and the series may have further members that aren't given here. A pair of members is compared in the methods that have both. The methods disagree on it if two put it in opposite orders, each by more than any stated margin, and it's otherwise too close to tell if one is within that margin. Signs are counted likewise. A percentage is null where the mean size is within the margin. Agreement between methods doesn't show that they're right.", "quantities": [{"quantity": "the energy of C2H6(g) → C2H6*, in eV", "methods_and_checks": ["Plane-wave PAW DFT. rev-vdW-DF2 made the structures and vibrations, from starts that learned potentials proposed, and r²SCAN+rVV10, optB88-vdW and RPBE are single points on those structures. optB88-vdW is close kin to rev-vdW-DF2, so their agreement shows little, and RPBE has no dispersion, so it binds large fragments too weakly. A star marks what is adsorbed. Each fragment is alone in its cell on a clean face, where a film that grows is crowded and rough. Energies are electronic, with no zero-point energy unless they say so. Against 9 binding energies of H, O and small molecules on Ru, Rh and Ir, derived from measurements, the mean absolute error was 0.33 eV (29% of the mean size) in rev-vdW-DF2, 0.49 (43%) in r²SCAN+rVV10, 0.33 (29%) in optB88-vdW and 0.29 (25%) in RPBE. In rev-vdW-DF2, all of them were too strong. RPBE's error is mostly that of NH₃ and two alkanes, which it binds too weakly or not at all. In rev-vdW-DF2, 7 differences between them of over 0.2 eV (0.61 on average) were 25% off, and 100% had the right sign. So rev-vdW-DF2 missed our pass mark (0.2 eV and 25%, with differences under 50% off and 85% right in sign). Trends between faces are barely tested. No measured case had a halogen, a precursor or a large ligand, or was on Mo or a compound."], "members": [{"member": "Al₃Sc(111)", "rev-vdW-DF2": -0.3, "r²SCAN+rVV10": -0.31, "optB88-vdW": -0.33, "RPBE": 0.12}, {"member": "Al₃Ta(110)", "rev-vdW-DF2": -0.21, "r²SCAN+rVV10": -0.21, "optB88-vdW": -0.26, "RPBE": 0.08}, {"member": "Al₃Ti(110)", "rev-vdW-DF2": -0.2, "r²SCAN+rVV10": -0.2, "optB88-vdW": -0.25, "RPBE": 0.08}, {"member": "C49-TiSi₂(021)", "rev-vdW-DF2": -0.2, "r²SCAN+rVV10": -0.2, "optB88-vdW": -0.26, "RPBE": 0.1}, {"member": "C54-TiSi₂(111)", "rev-vdW-DF2": -0.22, "r²SCAN+rVV10": -0.22, "optB88-vdW": -0.27, "RPBE": 0.11}, {"member": "C54-TiSi₂(131)", "rev-vdW-DF2": -0.59, "r²SCAN+rVV10": -0.65, "optB88-vdW": -0.61, "RPBE": -0.05}, {"member": "CoAl(110)", "rev-vdW-DF2": -0.22, "r²SCAN+rVV10": -0.25, "optB88-vdW": -0.27, "RPBE": 0.13}, {"member": "CoSi(100)", "rev-vdW-DF2": -0.37, "r²SCAN+rVV10": -0.45, "optB88-vdW": -0.4, "RPBE": 0.14}, {"member": "CoSi₂(110)", "rev-vdW-DF2": -0.26, "r²SCAN+rVV10": -0.31, "optB88-vdW": -0.31, "RPBE": 0.13}, {"member": "CoSi₂(111)", "rev-vdW-DF2": -0.2, "r²SCAN+rVV10": -0.21, "optB88-vdW": -0.26, "RPBE": 0.1}, {"member": "CsCl-type RuSi(110)", "rev-vdW-DF2": -0.25, "r²SCAN+rVV10": -0.3, "optB88-vdW": -0.3, "RPBE": 0.18}, {"member": "Cu(111)", "rev-vdW-DF2": -0.2, "r²SCAN+rVV10": -0.28, "optB88-vdW": -0.27, "RPBE": 0.16}, {"member": "D0₂₃-ZrAl₃(110)", "rev-vdW-DF2": -0.21, "r²SCAN+rVV10": -0.21, "optB88-vdW": -0.26, "RPBE": 0.08}, {"member": "HfN(100)", "rev-vdW-DF2": -0.3, "r²SCAN+rVV10": -0.4, "optB88-vdW": -0.36, "RPBE": 0.17}, {"member": "HfSi(210)", "rev-vdW-DF2": -0.42, "r²SCAN+rVV10": -0.48, "optB88-vdW": -0.45, "RPBE": 0.06}, {"member": "Ir(100)", "rev-vdW-DF2": -0.3, "r²SCAN+rVV10": -0.4, "optB88-vdW": -0.35, "RPBE": 0.21}, {"member": "Ir(111)", "rev-vdW-DF2": -0.27, "r²SCAN+rVV10": -0.36, "optB88-vdW": -0.32, "RPBE": 0.22}, {"member": "Ir(211)", "rev-vdW-DF2": -0.39, "r²SCAN+rVV10": -0.57, "optB88-vdW": -0.39, "RPBE": 0.18}, {"member": "IrAl(110)", "rev-vdW-DF2": -0.22, "r²SCAN+rVV10": -0.26, "optB88-vdW": -0.28, "RPBE": 0.12}, {"member": "IrSi(011)", "rev-vdW-DF2": -0.25, "r²SCAN+rVV10": -0.3, "optB88-vdW": -0.31, "RPBE": 0.15}, {"member": "MnP-type RhSi(011)", "rev-vdW-DF2": -0.26, "r²SCAN+rVV10": -0.3, "optB88-vdW": -0.32, "RPBE": 0.16}, {"member": "Mo(110)", "rev-vdW-DF2": -0.25, "r²SCAN+rVV10": -0.32, "optB88-vdW": -0.3, "RPBE": 0.21}, {"member": "Mo(111)", "rev-vdW-DF2": -0.3, "r²SCAN+rVV10": -0.41, "optB88-vdW": -0.33, "RPBE": 0.15}, {"member": "Mo(321)", "rev-vdW-DF2": -0.38, "r²SCAN+rVV10": -0.51, "optB88-vdW": -0.4, "RPBE": 0.14}, {"member": "Mo₅Si₃(110)", "rev-vdW-DF2": -0.24, "r²SCAN+rVV10": -0.26, "optB88-vdW": -0.31, "RPBE": 0.12}, {"member": "NbSi₂(10-12)", "rev-vdW-DF2": -0.23, "r²SCAN+rVV10": -0.23, "optB88-vdW": -0.29, "RPBE": 0.11}, {"member": "Ni(111)", "rev-vdW-DF2": -0.24, "r²SCAN+rVV10": -0.3, "optB88-vdW": -0.3, "RPBE": 0.17}, {"member": "NiAl(100)", "rev-vdW-DF2": -0.18, "r²SCAN+rVV10": -0.18, "optB88-vdW": -0.23, "RPBE": 0.08}, {"member": "NiAl(110)", "rev-vdW-DF2": -0.19, "r²SCAN+rVV10": -0.21, "optB88-vdW": -0.25, "RPBE": 0.1}, {"member": "NiSi₂(111)", "rev-vdW-DF2": -0.21, "r²SCAN+rVV10": -0.21, "optB88-vdW": -0.26, "RPBE": 0.11}, {"member": "Ni₂Al₃(10-11)", "rev-vdW-DF2": -0.22, "r²SCAN+rVV10": -0.22, "optB88-vdW": -0.27, "RPBE": 0.09}, {"member": "Pt(111)", "rev-vdW-DF2": -0.29, "r²SCAN+rVV10": -0.39, "optB88-vdW": -0.35, "RPBE": 0.2}, {"member": "PtSi(011)", "rev-vdW-DF2": -0.24, "r²SCAN+rVV10": -0.26, "optB88-vdW": -0.31, "RPBE": 0.14}, {"member": "Rh(100)", "rev-vdW-DF2": -0.31, "r²SCAN+rVV10": -0.42, "optB88-vdW": -0.36, "RPBE": 0.21}, {"member": "Rh(111)", "rev-vdW-DF2": -0.29, "r²SCAN+rVV10": -0.4, "optB88-vdW": -0.35, "RPBE": 0.22}, {"member": "Rh(211)", "rev-vdW-DF2": -0.39, "r²SCAN+rVV10": -0.56, "optB88-vdW": -0.42, "RPBE": 0.17}, {"member": "RhAl(110)", "rev-vdW-DF2": -0.25, "r²SCAN+rVV10": -0.31, "optB88-vdW": -0.29, "RPBE": 0.17}, {"member": "Ru(0001)", "rev-vdW-DF2": -0.27, "r²SCAN+rVV10": -0.38, "optB88-vdW": -0.32, "RPBE": 0.26}, {"member": "Ru(10-11)", "rev-vdW-DF2": -0.36, "r²SCAN+rVV10": -0.48, "optB88-vdW": -0.4, "RPBE": 0.22}, {"member": "Ru(10-15)", "rev-vdW-DF2": -0.48, "r²SCAN+rVV10": -0.65, "optB88-vdW": -0.49, "RPBE": 0.13}, {"member": "RuAl(100)", "rev-vdW-DF2": -0.2, "r²SCAN+rVV10": -0.21, "optB88-vdW": -0.25, "RPBE": 0.08}, {"member": "RuAl(110)", "rev-vdW-DF2": -0.37, "r²SCAN+rVV10": -0.45, "optB88-vdW": -0.4, "RPBE": 0.2}, {"member": "ScSi(010)", "rev-vdW-DF2": -0.36, "r²SCAN+rVV10": -0.4, "optB88-vdW": -0.41, "RPBE": 0.07}, {"member": "TiN(100)", "rev-vdW-DF2": -0.26, "r²SCAN+rVV10": -0.32, "optB88-vdW": -0.33, "RPBE": 0.17}, {"member": "TiSi(210)", "rev-vdW-DF2": -0.37, "r²SCAN+rVV10": -0.4, "optB88-vdW": -0.4, "RPBE": 0.12}, {"member": "Ti₅Si₃(0001)", "note": "It has no spin in r²SCAN+rVV10, which would make the slab a stronger magnet. Its energy includes rev-vdW-DF2's change with spin less the clean slab's, of -0.01 eV. It had the program's warning on its electronic state: unconfirmed state.", "rev-vdW-DF2": -0.38, "r²SCAN+rVV10": -0.42, "optB88-vdW": -0.4, "RPBE": 0.12}, {"member": "W(110)", "rev-vdW-DF2": -0.25, "r²SCAN+rVV10": -0.32, "optB88-vdW": -0.29, "RPBE": 0.21}, {"member": "ZrSi₂(021)", "rev-vdW-DF2": -0.2, "r²SCAN+rVV10": -0.21, "optB88-vdW": -0.26, "RPBE": 0.12}, {"member": "hexagonal MoSi₂(10-11)", "rev-vdW-DF2": -0.25, "r²SCAN+rVV10": -0.25, "optB88-vdW": -0.31, "RPBE": 0.12}, {"member": "tetragonal MoSi₂(110)", "rev-vdW-DF2": -0.37, "r²SCAN+rVV10": -0.41, "optB88-vdW": -0.4, "RPBE": 0.14}, {"member": "tetragonal MoSi₂(112)", "rev-vdW-DF2": -0.24, "r²SCAN+rVV10": -0.24, "optB88-vdW": -0.29, "RPBE": 0.12}, {"member": "tetragonal WSi₂(112)", "rev-vdW-DF2": -0.24, "r²SCAN+rVV10": -0.24, "optB88-vdW": -0.29, "RPBE": 0.12}, {"member": "β-Mo₂N(001)", "rev-vdW-DF2": -0.33, "r²SCAN+rVV10": -0.43, "optB88-vdW": -0.38, "RPBE": 0.25}, {"member": "γ-TiAl(110)", "rev-vdW-DF2": -0.19, "r²SCAN+rVV10": -0.19, "optB88-vdW": -0.24, "RPBE": 0.07}, {"member": "δ-Ni₂Si(100)", "rev-vdW-DF2": -0.38, "r²SCAN+rVV10": -0.48, "optB88-vdW": -0.4, "RPBE": 0.08}, {"member": "ε-TaN(10-11)", "rev-vdW-DF2": -0.58, "r²SCAN+rVV10": -0.69, "optB88-vdW": -0.62, "RPBE": -0.02}, {"member": "η₂-CuAl(001)", "rev-vdW-DF2": -0.22, "r²SCAN+rVV10": -0.24, "optB88-vdW": -0.28, "RPBE": 0.11}, {"member": "θ-CuAl₂(001)", "rev-vdW-DF2": -0.2, "r²SCAN+rVV10": -0.2, "optB88-vdW": -0.25, "RPBE": 0.08}, {"member": "θ-CuAl₂(101)", "rev-vdW-DF2": -0.2, "r²SCAN+rVV10": -0.2, "optB88-vdW": -0.26, "RPBE": 0.1}], "agreement": {"margin": 0.05, "all methods but RPBE": {"on_each_member's_sign": {"agree": 59, "disagree": 0}, "on_each_pair's_order": {"agree": 867, "disagree": 1, "too_close_to_tell": 843}}, "all methods": {"on_each_member's_sign": {"agree": 0, "disagree": 57, "too_close_to_tell": 2}, "on_each_pair's_order": {"agree": 195, "disagree": 512, "too_close_to_tell": 1004}}, "r²SCAN+rVV10 against rev-vdW-DF2": {"on_each_member's_sign": {"agree": 59, "disagree": 0}, "on_each_pair's_order": {"agree": 926, "disagree": 0, "too_close_to_tell": 785}, "mean_difference": -0.0529, "mean_absolute_difference_as_percent_of_the_mean_size": 18.6, "mean_absolute_difference_in_changes_between_members_as_percent_of_their_mean_size": 58.1}, "optB88-vdW against rev-vdW-DF2": {"on_each_member's_sign": {"agree": 59, "disagree": 0}, "on_each_pair's_order": {"agree": 890, "disagree": 0, "too_close_to_tell": 821}, "mean_difference": -0.0469, "mean_absolute_difference_as_percent_of_the_mean_size": 16.5, "mean_absolute_difference_in_changes_between_members_as_percent_of_their_mean_size": 17.5}, "RPBE against rev-vdW-DF2": {"on_each_member's_sign": {"agree": 0, "disagree": 57, "too_close_to_tell": 2}, "on_each_pair's_order": {"agree": 238, "disagree": 325, "too_close_to_tell": 1148}, "mean_difference": 0.418, "mean_absolute_difference_as_percent_of_the_mean_size": 147.1, "mean_absolute_difference_in_changes_between_members_as_percent_of_their_mean_size": 121.5}}}]}